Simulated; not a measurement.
{"formula": "MgHgTe2", "space_group": "R3m", "property": "Seebeck coefficient against doping and temperature", "of": {"carriers": "electrons"}, "method": {"name": "Boltzmann equation at a constant relaxation time, on r²SCAN's bands with spin–orbit coupling and without rVV10", "program": "The DFT code and BoltzTraP2 26.3.1", "known_error": "In our tests on 18 doped crystals with gaps under 1 eV in r²SCAN, it missed 76 measured coefficients by 24 μV/K in the median, and nine in ten by under 100."}, "notes": ["BoltzTraP2 interpolated the bands from 123 k-points that symmetry leaves distinct, and misses further points near the edges by about 2 meV.", "The undoped values hang on the gap, and the coefficient above all on the assumption that electrons and holes have the same relaxation time. At 300 K they hold only for a perfect crystal, since a real one's defects can outnumber so few carriers.", "Each mass is that of one parabolic band with as many electrons and the same conductivity or Seebeck coefficient. Those are of the electrons alone, and count the undoped crystal's own among them.", "The values without an axis are for grains of all orientations side by side.", "While one sign of carrier conducts, the coefficient depends on how the relaxation time changes with energy, and not on its length. The second set of values has scattering in proportion to the density of states, which in doped crystals missed measurements by more, nearly always falling short, and sometimes had the wrong sign.", "The highest power factor is sought among the dopings of 10¹⁷ to 10²¹ per cm³ that give the coefficient the carriers' own sign, and leave the Fermi level within 0.5 eV of the gap.", "Doping only moves the Fermi level in the static crystal's bands, which is crude at 10²¹ per cm³. Phonon drag and polarons are left out, and whether the crystal can be so doped or so heated isn't calculated.", "The remaining notes are on the crystal's structure and ground state.", "The ground state's two gaps alone don't show whether spin–orbit coupling has inverted the bands.", "Without spin–orbit coupling, a narrow gap in r²SCAN+rVV10 of a compound of Sb, Te, Hg or Tl can be too wide as well as too narrow.", "With spin–orbit coupling a gap in r²SCAN+rVV10 is usually too narrow, unless the bands are inverted, so it needn't be nearer the real one than the gap without."], "caution": "Some of these results are doubtful; see the notes after them.", "values": {"net_doping_per_cm3": [1e+18, 1e+19, 1e+20, 1e+21], "seebeck_coefficient_microvolt_per_K": {"300 K": [-163, -53, null, null], "600 K": [-250, -104, null, null], "900 K": [-220, -148, null, null]}, "seebeck_coefficient_with_scattering_by_density_of_states_microvolt_per_K": {"300 K": [-115, -14, null, null], "600 K": [-187, -41, null, null], "900 K": [-198, -72, null, null]}, "seebeck_coefficient_by_axis_microvolt_per_K": {"a": {"300 K": [-164, -54, null, null], "600 K": [-250, -105, null, null], "900 K": [-217, -150, null, null]}, "c": {"300 K": [-159, -51, null, null], "600 K": [-247, -100, null, null], "900 K": [-232, -142, null, null]}}, "conductivity_over_relaxation_time_1e18_per_ohm_m_s": {"300 K": [0.37, 2.7, null, null], "600 K": [0.32, 2.5, null, null], "900 K": [0.46, 2.3, null, null]}, "conductivity_over_relaxation_time_by_axis_1e18_per_ohm_m_s": {"a": {"300 K": [0.44, 3.2, null, null], "600 K": [0.38, 3.0, null, null], "900 K": [0.56, 2.8, null, null]}, "c": {"300 K": [0.23, 1.6, null, null], "600 K": [0.19, 1.5, null, null], "900 K": [0.27, 1.3, null, null]}}, "undoped_seebeck_coefficient_microvolt_per_K": {"300 K": -458, "600 K": -261, "900 K": -182}, "undoped_seebeck_coefficient_with_scattering_by_density_of_states_microvolt_per_K": {"300 K": -709, "600 K": -353, "900 K": -232}, "undoped_seebeck_coefficient_by_axis_microvolt_per_K": {"a": {"300 K": -411, "600 K": -246, "900 K": -174}, "c": {"300 K": -663, "600 K": -325, "900 K": -214}}, "undoped_conductivity_over_relaxation_time_1e18_per_ohm_m_s": {"300 K": 0.00028, "600 K": 0.047, "900 K": 0.33}, "undoped_conductivity_over_relaxation_time_by_axis_1e18_per_ohm_m_s": {"a": {"300 K": 0.00034, "600 K": 0.057, "900 K": 0.4}, "c": {"300 K": 0.00015, "600 K": 0.027, "900 K": 0.19}}, "undoped_carriers_of_each_sign_per_cm3": {"300 K": 590000000000000.0, "600 K": 1.2e+17, "900 K": 1e+18}, "fermi_level_above_the_conduction_band_bottom_eV": {"300 K": [0.03, 0.19, null, null], "600 K": [-0.01, 0.18, null, null], "900 K": [-0.04, 0.14, null, null]}, "conductivity_mass_in_electron_masses": {"300 K": [0.077, 0.11, null, null], "600 K": [0.09, 0.11, null, null], "900 K": [0.11, 0.12, null, null]}, "seebeck_mass_in_electron_masses": {"300 K": [0.069, 0.083, null, null], "600 K": [0.075, 0.087, null, null], "900 K": [0.084, 0.094, null, null]}, "highest_power_factor_over_relaxation_time_1e10_W_per_m_K2_s": {"300 K": 0.98, "600 K": 2.7, "900 K": 5.2}, "doping_at_that_power_factor_per_cm3": {"300 K": 1e+18, "600 K": 6e+18, "900 K": 2e+19}, "seebeck_coefficient_at_that_power_factor_microvolt_per_K": {"300 K": -142, "600 K": -127, "900 K": -109}, "gap_of_these_bands_eV": 0.42}, "structure": {"cell": {"a": 4.598, "c": 22.305}, "sites": [["Mg", "3a", 0, 0, 0], ["Hg", "3a", 0, 0, 0.4982], ["Te", "3a", 0, 0, 0.371], ["Te", "3a", 0, 0, 0.8747]], "relaxed_in": "r²SCAN+rVV10", "starting_structure": "a calculated one from the Alexandria database"}, "ground_state": {"method": "r²SCAN+rVV10", "program": "dft", "energy_above_hull_meV_per_atom": 11, "magnetic_order": "none"}, "notes_on_the_results": {"notes": ["The undoped crystal's own electrons and holes change the coefficient by 10 μV/K or more up to 10¹⁸ per cm³ at 900 K, and the second set's often at heavier doping and lower temperature too. Those values hang on the gap, and on giving electrons and holes the same relaxation time. r²SCAN usually makes a gap too narrow. HSE06 gives these bands a gap of 0.74 eV.", "The bands have a gap of 0.42 eV, against a gap of 0.65 eV without spin–orbit coupling.", "Within 0.3 eV of their bottom, the conduction bands have minima at Γ (one valley).", "A null Seebeck coefficient at one doping is where the Fermi level would lie over 0.5 eV beyond the gap, which wasn't calculated."]}, "run_times": {"this_property": ["r²SCAN single point, 2 runs (4 atoms): 4 s (64 k-points) and 5 s (256 k-points) on 4 vCPUs (AMD EPYC 9R45).", "r²SCAN single point with band energies, 2 runs (4 atoms, 196 k-points): 7 s (bands at 3 k-points) and 10 s (bands at 98 k-points) on 4 vCPUs.", "r²SCAN+SOC single point with band energies, 2 runs (4 atoms, 196 k-points): 31 s (bands at 16 k-points) and 36 s (bands at 35 k-points) on 4 vCPUs (AMD EPYC).", "r²SCAN+SOC single point with band energies, 2 runs (4 atoms, 196 k-points): 10 s (bands at 41 k-points) and 16 s (bands at 55 k-points) on 16 vCPUs (AMD EPYC).", "BoltzTraP2, band interpolation and Boltzmann transport (4 atoms, 10 bands, 123 irreducible k-points): 9 s on 4 vCPUs (Intel Xeon).", "BoltzTraP2, band interpolation and search for valleys (4 atoms, 10 bands, 123 irreducible k-points): 8 s on 4 vCPUs (Intel Xeon).", "Together these used 14 vCPU-minutes."]}}